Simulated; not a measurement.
{"formula": "Zr3TiRh2", "space_group": "P4mm", "property": "plasma frequency and Fermi velocity", "method": {"name": "r²SCAN", "program": "The DFT code and BoltzTraP2 26.3.1", "known_error": "In our tests on 28 metals, its plasma frequencies missed the measured ones by 13% in the median and were mostly too high, most of all in the magnets Fe and FeSn, at 1.7 and 2.6 times the measured."}, "notes": ["BoltzTraP2 interpolated the bands from 429 irreducible k-points. The sums over the Fermi surface are at 300 K, without spin–orbit coupling. The plasma frequency is Drude's, unscreened. All electrons are taken to have one mean free path λ, which isn't calculated. Correlations that make electrons heavier are left out."], "values": {"plasma_frequency_eV": 3.62, "rms_fermi_velocity_1e5_m_per_s": 3.63, "resistivity_times_mean_free_path_1e-16_ohm_m2": 14.9, "lowest_plasma_frequency_eV": 2.98, "highest_plasma_frequency_eV": 3.9, "resistivity_times_mean_free_path_along_best_axis_1e-16_ohm_m2": 13.0, "resistivity_times_mean_free_path_along_worst_axis_1e-16_ohm_m2": 21.6}, "structure": {"cell": {"a": 3.239, "c": 10.453}, "sites": [["Zr", "1a", 0, 0, 0], ["Zr", "1a", 0, 0, 0.3192], ["Zr", "1b", 0.5, 0.5, 0.5181], ["Ti", "1b", 0.5, 0.5, 0.8211], ["Rh", "1a", 0, 0, 0.6808], ["Rh", "1b", 0.5, 0.5, 0.159]], "relaxed_in": "r²SCAN", "starting_structure": "a calculated one from the Open Quantum Materials Database"}, "ground_state": {"method": "r²SCAN", "program": "dft", "energy_above_hull_meV_per_atom": 51, "magnetic_order": "none"}, "notes_on_the_results": {"notes": ["The plasma frequency is 3.90 eV in the ab plane and 2.98 along c, with a root mean square of 3.62. On their own k-mesh, these sums have 0.69 states per eV and atom at the Fermi level.", "The resistivity times λ is 13.0 × 10⁻¹⁶ Ω m² in the ab plane and 21.6 along c, with a harmonic mean of 14.9."]}, "run_times": {"this_property": ["r²SCAN single point with band energies, 4 runs (6 atoms, 392 k-points): from 24 s (bands at 72 k-points) to 45 s (bands at 320 k-points) on 4 vCPUs (AMD EPYC), summing to 2.3 min.", "r²SCAN single point with band energies (6 atoms, 392 k-points, bands at 429 k-points): 12 s on 16 vCPUs (AMD EPYC).", "BoltzTraP2, band interpolation and Boltzmann transport, 3 runs (6 atoms, 6 bands): from 3 s (72 irreducible k-points) to 5 s (429 irreducible k-points) on 4 vCPUs (AMD EPYC), summing to 11 s.", "Together these used 13 vCPU-minutes."]}}